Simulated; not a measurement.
{"formula": "CaGaTaO5", "space_group": "C2/c", "property": "Seebeck coefficient against doping and temperature", "of": {"carriers": "electrons"}, "method": {"name": "Boltzmann equation at a constant relaxation time, on r²SCAN's bands with spin–orbit coupling", "program": "The DFT code and BoltzTraP2 26.3.1", "known_error": "In our only tests with gaps over 1 eV in r²SCAN, on three oxides and TiCoSb, whose gaps reach 2.2 eV, it fell short of all 14 measured coefficients, typically by a third."}, "notes": ["BoltzTraP2 interpolated the bands from 255 k-points that symmetry leaves distinct, and misses further points near the edges by about 1 meV.", "Each mass is that of one parabolic band with as many electrons and the same conductivity or Seebeck coefficient.", "The values without an axis are for grains of all orientations side by side. In so low a symmetry the axes are the conductivity's principal ones, which are found anew at each doping and temperature.", "While one sign of carrier conducts, the coefficient depends on how the relaxation time changes with energy, and not on its length. The second set of values has scattering in proportion to the density of states, which in doped crystals missed measurements by more, nearly always falling short, and sometimes had the wrong sign.", "Doping only moves the Fermi level in the static crystal's bands, which is crude at 10²¹ per cm³. Phonon drag and polarons are left out, and whether the crystal can be so doped or so heated isn't calculated.", "The remaining notes are on the crystal's structure and ground state.", "In a wide-gap oxide of Ti, V, Nb, Ta, Mo or W, the gap in r²SCAN is typically 0 to 15% below the measured edge of absorption, by our tests."], "structure": {"cell": {"a": 6.757, "b": 9.067, "c": 7.418, "beta": 114.16}, "sites": [["Ca", "4e", 0, 0.3301, 0.25], ["Ga", "4e", 0, 0.6839, 0.25], ["Ta", "4a", 0, 0, 0], ["O", "4e", 0, 0.0715, 0.25], ["O", "8f", 0.1056, 0.2021, 0.6054], ["O", "8f", 0.1934, 0.4467, 0.9189]], "relaxed_in": "r²SCAN", "starting_structure": "a calculated one from the Alexandria database"}, "values": {"net_doping_per_cm3": [1e+18, 1e+19, 1e+20, 1e+21], "seebeck_coefficient_microvolt_per_K": {"300 K": [-489, -294, -126, -65], "600 K": [-608, -411, -229, -116], "900 K": [-696, -498, -308, -158]}, "seebeck_coefficient_with_scattering_by_density_of_states_microvolt_per_K": {"300 K": [-426, -233, -72, 20], "600 K": [-521, -324, -139, -17], "900 K": [-588, -391, -199, -54]}, "seebeck_coefficient_by_axis_microvolt_per_K": {"best conducting": {"300 K": [-496, -302, -136, -82], "600 K": [-631, -434, -253, -137], "900 K": [-724, -526, -336, -176]}, "second": {"300 K": [-482, -287, -116, -12], "600 K": [-574, -377, -188, -39], "900 K": [-632, -435, -241, -74]}, "third": {"300 K": [-476, -281, -110, -7], "600 K": [-566, -369, -180, -30], "900 K": [-624, -426, -232, -64]}}, "conductivity_over_relaxation_time_1e18_per_ohm_m_s": {"300 K": [0.03, 0.3, 2.7, 18], "600 K": [0.025, 0.25, 2.3, 17], "900 K": [0.02, 0.2, 1.9, 16]}, "conductivity_over_relaxation_time_by_axis_1e18_per_ohm_m_s": {"best conducting": {"300 K": [0.05, 0.5, 4.8, 42], "600 K": [0.046, 0.46, 4.5, 40], "900 K": [0.042, 0.42, 4.2, 38]}, "second": {"300 K": [0.022, 0.21, 1.9, 7.3], "600 K": [0.016, 0.15, 1.4, 6.0], "900 K": [0.01, 0.1, 0.92, 4.9]}, "third": {"300 K": [0.018, 0.18, 1.5, 5.2], "600 K": [0.013, 0.12, 1.1, 4.3], "900 K": [0.0078, 0.077, 0.7, 3.4]}}, "fermi_level_above_the_conduction_band_bottom_eV": {"300 K": [-0.08, -0.02, 0.07, 0.24], "600 K": [-0.23, -0.11, 0.02, 0.21], "900 K": [-0.41, -0.23, -0.05, 0.18]}, "conductivity_mass_in_electron_masses": {"300 K": [0.94, 0.95, 1.0, 1.6], "600 K": [1.1, 1.1, 1.2, 1.7], "900 K": [1.4, 1.4, 1.5, 1.8]}, "seebeck_mass_in_electron_masses": {"300 K": [0.96, 0.97, 1.0, 2.2], "600 K": [1.2, 1.2, 1.3, 2.2], "900 K": [1.6, 1.6, 1.7, 2.2]}, "highest_power_factor_over_relaxation_time_1e10_W_per_m_K2_s": {"300 K": 7.7, "600 K": 23, "900 K": 39}, "doping_at_that_power_factor_per_cm3": {"300 K": 1e+21, "600 K": 1e+21, "900 K": 1e+21}, "seebeck_coefficient_at_that_power_factor_microvolt_per_K": {"300 K": -65, "600 K": -116, "900 K": -158}, "with_a_coefficient_of_at_least_100_microvolt_per_K": {"highest_power_factor_over_relaxation_time_1e10_W_per_m_K2_s": {"300 K": 4.4}, "doping_at_that_power_factor_per_cm3": {"300 K": 1e+20}, "seebeck_coefficient_at_that_power_factor_microvolt_per_K": {"300 K": -120}}, "gap_of_these_bands_eV": 4.18}, "ground_state": {"method": "r²SCAN", "program": "dft", "energy_above_hull_meV_per_atom": 6, "magnetic_order": "none"}, "notes_on_the_results": {"notes": ["The bands have a gap of 4.18 eV, against a gap of 4.22 eV without spin–orbit coupling.", "Within 0.3 eV of their bottom, the conduction bands have minima at Γ (one valley).", "The highest power factor is sought among the dopings of 10¹⁷ to 10²¹ per cm³ that give the coefficient the carriers' own sign, and leave the Fermi level within 0.5 eV of the gap. At 300, 600 and 900 K it is still rising at one of those limits. At 300 K its coefficient is under 100 μV/K in size, so the carriers' own conduction of heat would leave a poor thermoelectric."]}, "run_times": {"this_property": ["r²SCAN+SOC single point with band energies, 3 runs (16 atoms, 45 k-points): from 12 s (bands at 5 k-points) to 72 s (bands at 222 k-points) on 16 vCPUs (AMD EPYC), summing to 1.9 min.", "BoltzTraP2, band interpolation and Boltzmann transport (16 atoms, 16 bands, 255 irreducible k-points): 9 s on 4 vCPUs (AMD EPYC).", "BoltzTraP2, band interpolation and search for valleys (16 atoms, 16 bands, 255 irreducible k-points): 3 s on 4 vCPUs (AMD EPYC).", "Together these used 31 vCPU-minutes."]}}